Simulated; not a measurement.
{"formula": "InSb3S6", "space_group": "P2_1/m", "property": "phonon spectrum", "method": {"name": "harmonic phonons by finite displacements in r²SCAN+rVV10", "program": "Our DFT code for the forces and phonopy 4.13 for the interpolation, with our own scripts for the force constants and sums", "known_error": "In our tests of r²SCAN, 11 of 136 crystals with a measured structure had an imaginary mode, and in 7 crystals whose lowest mode was at 20i to 73i cm⁻¹, VASP's lay within 9 cm⁻¹ of it."}, "notes": ["The force constants are from frozen waves at 8 distinct wavevectors, on a superlattice that is at least 7 Å across.", "The LO–TO splitting is from Born charges and ε∞ found by perturbation theory in our DFT code with r²SCAN.", "The optical frequencies at Γ are without the shift of the longitudinal modes.", "The dispersion's lines are in the reciprocal axes of the conventional cell, and run from Γ up to the wave that doubles the primitive cell. A point with * is interpolated, which is least sure for the lowest branches, and can make a real mode imaginary. At ζ = 0 the longitudinal modes have their shift for that direction. On a superlattice under 10 Å across, a low mode with * can be off by half or more, as one was in our test of HfVGe. Here the interpolation may well make the lowest modes too soft.", "A negative frequency is an imaginary one.", "Wavevectors q are in the reciprocal axes of the conventional cell.", "The values leave out spin–orbit coupling.", "The remaining notes are on the crystal's structure and ground state.", "The gap in r²SCAN+rVV10 is typically 20 to 30% too narrow, by our tests."], "caution": "Some of these results are doubtful; see the notes after them.", "values": {"has_imaginary_modes": null, "highest_frequency_cm-1": 340, "optical_frequencies_at_gamma_cm-1": [13, 24, 32, 36, 37, 38, 44, 52, 52, 53, 53, 55, 58, 61, 68, 76, 82, 91, 102, 112, 113, 114, 120, 131, 146, 147, 151, 159, 173, 194, 207, 207, 209, 212, 214, 217, 218, 227, 228, 236, 256, 259, 265, 267, 279, 281, 285, 287, 296, 298, 298, 317, 318, 323, 329, 336, 337], "highest_longitudinal_frequency_at_gamma_cm-1": 340, "frequencies_at_zone_boundary_cm-1": {"q = (0, 0, 1/2)": [7, 9, 18, 18, 18, 28, 32, 33, 43, 45, 47, 54, 55, 58, 59, 60, 63, 69, 70, 87, 96, 102, 110, 112, 115, 125, 132, 147, 148, 152, 158, 172, 194, 206, 207, 207, 213, 215, 217, 226, 227, 227, 243, 257, 260, 271, 276, 279, 285, 286, 287, 296, 298, 307, 318, 320, 323, 332, 334, 340], "q = (1/2, 0, 0)": [7, 8, 16, 20, 22, 34, 37, 37, 37, 45, 50, 52, 54, 54, 56, 59, 60, 71, 75, 83, 96, 102, 113, 115, 116, 122, 130, 147, 147, 154, 158, 173, 194, 207, 210, 212, 216, 217, 222, 224, 226, 228, 246, 253, 266, 270, 272, 280, 283, 286, 287, 296, 299, 299, 317, 318, 324, 332, 335, 338], "q = (1/2, 0, 1/2)": [7, 10, 16, 22, 22, 30, 37, 37, 37, 45, 51, 55, 55, 56, 59, 60, 62, 67, 68, 83, 93, 103, 111, 112, 114, 120, 132, 146, 147, 152, 158, 172, 194, 207, 208, 213, 216, 217, 219, 223, 227, 227, 235, 257, 261, 271, 279, 279, 282, 287, 287, 296, 299, 308, 317, 317, 321, 328, 337, 340], "q = (0, 1/2, 0)": [36, 36, 57, 57, 64, 64, 66, 66, 71, 71, 76, 76, 82, 82, 89, 89, 92, 92, 96, 96, 115, 115, 124, 124, 127, 127, 140, 140, 158, 158, 182, 182, 192, 192, 209, 209, 219, 219, 233, 233, 239, 239, 248, 248, 258, 258, 267, 267, 275, 275, 282, 282, 283, 283, 317, 317, 320, 320, 339, 339], "q = (1/2, 1/2, 0)": [36, 36, 57, 57, 63, 63, 65, 65, 73, 73, 75, 75, 82, 82, 89, 89, 92, 92, 95, 95, 114, 114, 123, 123, 128, 128, 140, 140, 157, 157, 178, 178, 193, 193, 209, 209, 221, 221, 231, 231, 240, 240, 248, 248, 257, 257, 267, 267, 275, 275, 282, 282, 284, 284, 317, 317, 321, 321, 339, 339], "q = (0, 1/2, 1/2)": [37, 37, 58, 58, 63, 63, 66, 66, 71, 71, 75, 75, 80, 80, 89, 89, 92, 92, 98, 98, 115, 115, 123, 123, 130, 130, 139, 139, 158, 158, 182, 182, 194, 194, 209, 209, 220, 220, 232, 232, 239, 239, 247, 247, 258, 258, 267, 267, 275, 275, 282, 282, 283, 283, 317, 317, 320, 320, 339, 339], "q = (1/2, 1/2, 1/2)": [37, 37, 57, 57, 64, 64, 65, 65, 72, 72, 75, 75, 81, 81, 89, 89, 92, 92, 97, 97, 114, 114, 122, 122, 130, 130, 139, 139, 157, 157, 178, 178, 194, 194, 209, 209, 222, 222, 230, 230, 240, 240, 247, 247, 258, 258, 267, 267, 275, 275, 282, 282, 284, 284, 316, 316, 321, 321, 339, 339]}, "dispersion_cm-1": {"(ζ, 0, 0)": {"ζ = 0": [0, 0, 0, 13, 24, 34, 36, 37, 38, 44, 52, 52, 53, 53, 55, 58, 61, 76, 77, 82, 93, 102, 113, 114, 120, 121, 131, 146, 147, 153, 159, 173, 194, 207, 207, 212, 214, 217, 217, 227, 227, 234, 244, 256, 265, 267, 275, 279, 285, 285, 287, 296, 298, 299, 317, 317, 327, 329, 336, 338], "ζ = 1/4*": [4, 10, 12, 14, 26, 32, 35, 36, 41, 44, 50, 51, 54, 54, 56, 60, 60, 73, 76, 83, 94, 102, 113, 114, 119, 121, 131, 146, 147, 154, 158, 173, 194, 207, 209, 212, 215, 217, 217, 226, 228, 231, 245, 254, 265, 268, 273, 280, 283, 286, 287, 296, 298, 299, 317, 318, 325, 331, 336, 338], "ζ = 1/2": [7, 8, 16, 20, 22, 34, 37, 37, 37, 45, 50, 52, 54, 54, 56, 59, 60, 71, 75, 83, 96, 102, 113, 115, 116, 122, 130, 147, 147, 154, 158, 173, 194, 207, 210, 212, 216, 217, 222, 224, 226, 228, 246, 253, 266, 270, 272, 280, 283, 286, 287, 296, 299, 299, 317, 318, 324, 332, 335, 338]}, "(0, ζ, 0)": {"ζ = 0": [0, 0, 0, 14, 24, 32, 36, 37, 38, 44, 52, 52, 53, 55, 56, 58, 61, 68, 76, 82, 91, 105, 112, 113, 120, 131, 146, 147, 151, 159, 165, 173, 194, 207, 207, 209, 214, 217, 217, 218, 227, 236, 256, 257, 259, 265, 267, 279, 281, 285, 296, 298, 299, 316, 317, 317, 323, 329, 336, 337], "ζ = 1/4*": [-18, -14, 31, 34, 42, 48, 49, 49, 52, 60, 66, 68, 82, 84, 90, 94, 95, 99, 104, 107, 107, 113, 117, 119, 126, 134, 139, 140, 169, 181, 188, 195, 198, 199, 213, 213, 213, 218, 220, 230, 231, 232, 247, 252, 257, 262, 270, 272, 273, 274, 280, 283, 300, 301, 307, 314, 321, 322, 325, 331], "ζ = 1/2": [36, 36, 57, 57, 64, 64, 66, 66, 71, 71, 76, 76, 82, 82, 89, 89, 92, 92, 96, 96, 115, 115, 124, 124, 127, 127, 140, 140, 158, 158, 182, 182, 192, 192, 209, 209, 219, 219, 233, 233, 239, 239, 248, 248, 258, 258, 267, 267, 275, 275, 282, 282, 283, 283, 317, 317, 320, 320, 339, 339]}, "(0, 0, ζ)": {"ζ = 0": [0, 0, 0, 13, 24, 34, 36, 37, 38, 44, 52, 52, 53, 55, 57, 58, 61, 69, 76, 82, 92, 102, 113, 114, 120, 120, 132, 146, 147, 154, 159, 173, 194, 207, 207, 212, 214, 217, 218, 226, 227, 227, 248, 256, 263, 265, 276, 279, 285, 286, 287, 296, 298, 309, 317, 319, 325, 329, 336, 339], "ζ = 1/4*": [7, 9, 12, 14, 23, 25, 36, 36, 41, 41, 51, 53, 54, 57, 59, 61, 63, 67, 71, 84, 95, 102, 112, 114, 114, 124, 132, 147, 147, 154, 158, 173, 194, 207, 207, 211, 212, 215, 217, 226, 227, 227, 244, 256, 261, 269, 276, 279, 284, 287, 287, 296, 298, 308, 318, 320, 324, 330, 335, 340], "ζ = 1/2": [7, 9, 18, 18, 18, 28, 32, 33, 43, 45, 47, 54, 55, 58, 59, 60, 63, 69, 70, 87, 96, 102, 110, 112, 115, 125, 132, 147, 148, 152, 158, 172, 194, 206, 207, 207, 213, 215, 217, 226, 227, 227, 243, 257, 260, 271, 276, 279, 285, 286, 287, 296, 298, 307, 318, 320, 323, 332, 334, 340]}}, "density_of_states": {"bin_width_cm-1": 20, "percent_of_modes": [1, 5, 9, 9, 7, 7, 6, 4, 2, 5, 7, 7, 5, 8, 5, 6, 6, 0], "percent_imaginary": 1.4}, "mean_frequency_cm-1": null, "zero_point_energy_meV_per_atom": null, "vibrational_entropy_J_per_K_mol_atoms": null, "isochoric_heat_capacity_J_per_K_mol_atoms": null}, "structure": {"cell": {"a": 12.281, "b": 3.746, "c": 12.401, "beta": 104.09}, "sites": [["In", "2e", 0.055, 0.25, 0.2737], ["Sb", "2e", 0.2428, 0.25, 0.5917], ["Sb", "2e", 0.5589, 0.25, 0.1437], ["Sb", "2e", 0.8386, 0.25, 0.9449], ["S", "2e", 0.0228, 0.25, 0.8869], ["S", "2e", 0.2344, 0.25, 0.1989], ["S", "2e", 0.2786, 0.25, 0.8033], ["S", "2e", 0.5981, 0.25, 0.9575], ["S", "2e", 0.6254, 0.25, 0.4225], ["S", "2e", 0.9477, 0.25, 0.5994]], "relaxed_in": "r²SCAN+rVV10", "starting_structure": "a calculated one from the Alexandria database"}, "ground_state": {"method": "r²SCAN+rVV10", "program": "our DFT code", "energy_above_hull_meV_per_atom": 104, "magnetic_order": "none"}, "notes_on_the_results": {"notes": ["It isn't settled whether any mode is imaginary. Although no mode is imaginary at the wavevectors that were calculated, the interpolation makes 1.4% of the modes between them imaginary, down to 25i cm⁻¹. Calculated directly at q = (2/5, 1/5, −2/5), where it gave 25i, the lowest mode is 31 cm⁻¹.", "The zone's boundary is listed only where a wave doubles the cell. The softest mode there has 61% of its kinetic energy on Sb and 32% on S, and moves the atoms mostly along b. S moves furthest.", "The sums over the modes don't count as values, since they need every mode to be real, which is in doubt. With every imaginary mode, which is 1.4% of all, taken as a real one of the same size, the sums over the zone give a mean frequency of 172 cm⁻¹, a zero-point energy of 31.9 meV per atom, and at 298 K an entropy of 36.4 and a heat capacity of 23.2 J/(K·mol of atoms)."]}, "run_times": {"this_property": ["Our DFT code, r²SCAN+rVV10 single point, 192 runs: from 9 s (20 atoms, 48 k-points) to 2.4 min (100 atoms, 12 k-points) on 16 vCPUs (AMD EPYC), summing to 2.1 h.", "Our DFT code, r²SCAN DFPT permittivity and Born charges with their ground state (20 atoms, 42 k-points, further k-points of its own for the field's response): 1.9 min on 16 vCPUs (AMD EPYC).", "phonopy, phonon spectrum and thermal properties from given force constants (20 atoms): 5 s on 4 vCPUs (AMD EPYC).", "phonopy, phonon density of states from given force constants (20 atoms): 2 s on 4 vCPUs (AMD EPYC).", "phonopy, phonon dispersion from given force constants (20 atoms): 2 s on 4 vCPUs (AMD EPYC).", "Together these used 35 vCPU-hours."]}}